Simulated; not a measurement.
{"formula": "Hf2CrNi", "space_group": "P4/mmm", "property": "plasma frequency and Fermi velocity", "method": {"name": "r²SCAN", "program": "The DFT code and BoltzTraP2 26.3.1", "known_error": "In our tests on 28 metals, its plasma frequencies missed the measured ones by 13% in the median and were mostly too high, most of all in the magnets Fe and FeSn, at 1.7 and 2.6 times the measured."}, "notes": ["BoltzTraP2 interpolated the bands from 288 irreducible k-points. The sums over the Fermi surface are at 300 K, without spin–orbit coupling. The plasma frequency is Drude's, unscreened. All electrons are taken to have one mean free path λ, which isn't calculated. Correlations that make electrons heavier are left out.", "These are the figures of the magnetic order that is given, and can change much with that order.", "The remaining notes are on the crystal's structure and ground state.", "r²SCAN puts the magnetic metals Cr, Fe and Co too low in energy beside many of their compounds, so one that has been made can seem unstable, most of all where that element is among its competing phases.", "r²SCAN can give a metal moments that are too large, or that the real one lacks, and can choose the wrong order."], "values": {"plasma_frequency_eV": 4.56, "rms_fermi_velocity_1e5_m_per_s": 3.96, "resistivity_times_mean_free_path_1e-16_ohm_m2": 10.0, "lowest_plasma_frequency_eV": 4.56, "highest_plasma_frequency_eV": 4.57, "resistivity_times_mean_free_path_along_best_axis_1e-16_ohm_m2": 9.96, "resistivity_times_mean_free_path_along_worst_axis_1e-16_ohm_m2": 10.1, "spin_polarisation_of_current_percent": 3}, "structure": {"cell": {"a": 3.167, "c": 6.531}, "sites": [["Hf", "2g", 0, 0, 0.2549], ["Cr", "1c", 0.5, 0.5, 0], ["Ni", "1d", 0.5, 0.5, 0.5]], "relaxed_in": "r²SCAN", "starting_structure": "a calculated one from the Alexandria database"}, "ground_state": {"method": "r²SCAN", "program": "dft", "energy_above_hull_meV_per_atom": 120, "magnetic_order": "ferromagnetic"}, "notes_on_the_results": {"notes": ["The plasma frequency is 4.56 eV in the ab plane and 4.57 along c, with a root mean square of 4.56.", "The resistivity times λ is 9.96 × 10⁻¹⁶ Ω m² in the ab plane and 10.1 along c, with a harmonic mean of 10.0.", "The mean plasma frequency is 3.27 eV for the majority spin and 3.18 eV for the minority spin, which add in squares. In these sums the two spins have 0.39 and 0.45 states per eV and atom, with root-mean-square velocities of 4.16 and 3.77 × 10⁵ m/s. With one relaxation time, the current's spin polarisation is 3%, in favour of the majority spin."]}, "run_times": {"this_property": ["r²SCAN single point with band energies, 3 runs (4 atoms, 3,600 k-points, spin-polarised): from 17 s (bands at 126 k-points) to 21 s (bands at 320 k-points) on 16 vCPUs (Intel Xeon), summing to 56 s.", "BoltzTraP2, band interpolation and Boltzmann transport, 2 runs (4 atoms, 9 bands): 7 s (126 irreducible k-points) and 7 s (288 irreducible k-points) on 4 vCPUs (AMD EPYC).", "Together these used 16 vCPU-minutes."]}}